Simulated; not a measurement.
{"formula": "Ra2Cu2VF12", "space_group": "P-1", "property": "magnetic ground state among collinear orders", "method": {"name": "r²SCAN+U (U = 1 eV on V)", "program": "dft", "known_error": "On oxides and halides with a U in our tests, it told rightly whether a magnet has a net moment or is an antiferromagnet in 158 of 184, missed measured ordered moments by 0.3 μB on average, and gave an order to 10 of 11 that really have none."}, "notes": ["The moments are spins alone, and a site's is that within a sphere whose radius is about 0.4 of its atom's shortest bond.", "A label such as F3 counts that element's sites, in the structure's order.", "The values with spin–orbit coupling rest on a further run, with no atom moved and the spins started along c. All the others leave it out.", "Nearly all the compounds of Ra from which the hull is built are copies of like elements' compounds, so a missing competing phase is likelier than usual."], "caution": "Some of these results are doubtful; see the notes after them.", "values": {"magnetic_order": "antiferromagnetic", "kind_of_order_is_decided_in_this_method": false, "net_moment_μB_per_formula_unit": 0.0, "site_moments_μB": {"Cu": [0.77, -0.77], "V": [0.79, -0.79], "F3": [0.06, -0.06], "F4": [0.06, -0.06], "F6": [0.06, -0.06]}, "with_spin_orbit": {"sizes_of_spin_moments_μB": {"Cu": 0.76, "V": 0.79}}, "without_it_on_the_same_k_points": {"sizes_of_spin_moments_μB": {"Cu": 0.77, "V": 0.79}}, "list_of_orders": [{"order": "the ground state's order (spins opposed in none of the Cu–Cu pairs at 3.09 Å, all of the Cu–V pairs at 3.58 Å, all at 3.68 Å and none at 5.65 Å)", "energy_meV_per_magnetic_atom": -11.4}, {"order": "spins opposed in all of the Cu–Cu pairs at 3.09 Å, all of the Cu–V pairs at 3.58 Å, all at 3.68 Å and all at 5.65 Å", "energy_meV_per_magnetic_atom": -11.1}, {"order": "Cu opposed to V (spins opposed in none of the Cu–Cu pairs at 3.09 Å, all of the Cu–V pairs at 3.58 Å, all at 3.68 Å and all at 5.65 Å)", "energy_meV_per_magnetic_atom": -11.1}, {"order": "parallel spins", "energy_meV_per_magnetic_atom": 0}]}, "structure": {"cell": {"a": 5.359, "b": 7.202, "c": 7.44, "alpha": 65.14, "beta": 69.91, "gamma": 71.41}, "sites": [["Ra", "2i", 0.2203, 0.2901, 0.2849], ["Cu", "2i", 0.4508, 0.7151, 0.33], ["V", "1a", 0, 0, 0], ["F", "2i", 0.0387, 0.7442, 0.9959], ["F", "2i", 0.0995, 0.8816, 0.2521], ["F", "2i", 0.2367, 0.4503, 0.5617], ["F", "2i", 0.3248, 0.846, 0.5269], ["F", "2i", 0.3617, 1.0043, 0.8613], ["F", "2i", 0.4581, 0.4116, 0.8629]], "relaxed_in": "r²SCAN+U (U = 1 eV on V)", "starting_structure": "a guess, made by putting other elements into another crystal's structure, with its cell estimated from like compounds, by learned potentials and a fit to DFT's volumes"}, "ground_state": {"method": "r²SCAN+U", "program": "dft", "energy_above_hull_meV_per_atom": 2}, "notes_on_the_results": {"notes": ["By their coarse meshes of k-points, the list's energies can be several meV off.", "The magnetic order is undecided, since the lowest states are too close to rank with confidence. One of them has a net moment of 1.0 μB per formula unit, and the values are for another. Spins are parallel out to 3.09 Å, and opposed in all of the Cu–V pairs at 3.57 Å and in all at 3.68 Å. The spins form (0 1 −1) layers 0.9 to 1.5 Å apart, three up and three down.", "This is the lowest state found from 18 collinear starts. The list's distances and energies, per Cu or V atom, are from rougher runs with fewer k-points, on the structure relaxed from parallel spins. With the two compared states relaxed and with the full k-points, this state lies 11.7 meV per Cu or V atom below parallel spins. The list leaves out further states, from −11.1 up.", "The electrons with a U may settle in several states, and this is the lowest that a search found in this cell.", "The crystal has moments on Cu, which has no U, and in our tests on such compounds the gap in r²SCAN+U was typically a third of HSE06's."]}}